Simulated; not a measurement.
{"formula": "Mn3VBr8", "space_group": "R-3m", "property": "electric field gradients and quadrupole couplings", "method": {"name": "r²SCAN+U+rVV10 (U = 1.7 eV on Mn and 1 eV on V)", "program": "dft", "known_error": "In our tests on 74 crystals, none a known magnet or with a U, 83 quadrupole couplings lay typically 10% from the measured ones, but small ones can be far off, and in four salts with nearly degenerate d orbitals Fe's Mössbauer splittings were mostly 1.6 to 3 times too large."}, "notes": ["The gradients are for atoms at rest. Vzz is the tensor's principal value of largest size. A coupling is the size of eQVzz/h, for the isotope's tabulated quadrupole moment Q (Stone, IAEA, INDC(NDS)-0833, 2021). A site's number counts its element's sites in the structure's order.", "The gradients are those of the magnetic state, whose order, uneven filling of the orbitals or slight distortion can give a site a gradient or an asymmetry that the structure's symmetry forbids. Where it makes a site's atoms differ, the largest is given. An NQR line leaves out the hyperfine field of that order, which would split it.", "The remaining notes are on the crystal's structure and ground state.", "In our tests on five chlorides and bromides, the gap in r²SCAN with a U was up to 1.5 eV too narrow.", "r²SCAN+U+rVV10 can choose the wrong magnetic order, or give one to a crystal that really has none."], "values": {"sites": {"Mn": {"Vzz_1e21_V_per_m2": 0.35, "asymmetry": 0.29, "isotope": "55Mn", "quadrupole_coupling_size_MHz": 2.83, "highest_NQR_line_MHz": 0.834}, "V": {"Vzz_1e21_V_per_m2": -0.108, "asymmetry": 0.0, "isotope": "51V", "quadrupole_coupling_size_MHz": 0.136, "highest_NQR_line_MHz": 0.029}, "Br1": {"Vzz_1e21_V_per_m2": -2.61, "asymmetry": 0.0, "Vzz_axis": "along c", "isotope": "79Br", "quadrupole_coupling_size_MHz": 19.5, "highest_NQR_line_MHz": 9.75}, "Br2": {"Vzz_1e21_V_per_m2": -3.17, "asymmetry": 0.65, "Vzz_axis": "at 63° to its shortest bond (to V)", "isotope": "79Br", "quadrupole_coupling_size_MHz": 23.7, "highest_NQR_line_MHz": 12.7}}}, "structure": {"cell": {"a": 7.67, "c": 18.798}, "sites": [["Mn", "9d", 0.5, 0, 0.5], ["V", "3b", 0, 0, 0.5], ["Br", "6c", 0, 0, 0.2475], ["Br", "18h", 0.1645, 0.8355, 0.5805]], "relaxed_in": "r²SCAN+U+rVV10 (U = 1.7 eV on Mn and 1 eV on V)", "starting_structure": "a guess, made by putting other elements into another crystal's structure, and relaxing or resizing it with learned potentials"}, "ground_state": {"method": "r²SCAN+U+rVV10", "program": "dft", "energy_above_hull_meV_per_atom": 0, "magnetic_order": "antiferromagnetic"}, "notes_on_the_results": {"notes": ["By Löwdin's projections, Br1's p orbital along the axis of Vzz holds 1.87 electrons, and the two across it 1.85 each on average; Br2's p orbital along the axis of Vzz holds 1.87 electrons, and the two across it 1.84 each on average. These counts move charge from anions to cations, so they compare only between sites with like neighbours, and to about 0.03 electron. In our tests an imbalance of under 0.2 electron followed the gradient poorly."]}, "run_times": {"this_property": ["r²SCAN+U+rVV10 single point with electric field gradients (24 atoms, 64 k-points, spin-polarised): 37 s on 16 vCPUs (Intel Xeon).", "r²SCAN+U+rVV10 single point (24 atoms, 64 k-points, spin-polarised): 39 s on 16 vCPUs (Intel Xeon).", "Together these used 20 vCPU-minutes."]}}